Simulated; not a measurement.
{"formula": "AlAs", "space_group": "F-43m", "property": "the electronic permittivity and Born charges in a chosen functional, on the same structure", "method": {"name": "the electrons' response, starting from the crystal as relaxed in r²SCAN", "program": "our DFT code", "settings": {"functional": "hse06"}, "run_in": "HSE06", "as_run": ["Our DFT code calculated the response to a field by perturbation theory in HSE06, on the structure from r²SCAN."], "by_quantity": ["birefringence: HSE06, on the structure from r²SCAN, of the electrons alone, at long wavelengths; in size", "electronic permittivity: HSE06, on the structure from r²SCAN", "refractive index: HSE06, on the structure from r²SCAN, of the electrons alone, at long wavelengths"], "in_general": "Perturbation theory in the chosen functional, with no U, gives the electrons' response to a uniform field, with local fields and exchange and correlation. The structure and magnetic order stay the ground state's, so a difference between functionals is the electrons' alone. Against about 20 crystals' measurements, the mean permittivity in PBEsol was typically 10% high, in r²SCAN 4% high and in HSE06 2% off, more at narrow gaps. Our DFT code, or in a repeat VASP, gives the permittivity and the Born charges, and our own scripts impose the crystal's symmetry and the charges' sum rule, and take square roots for the indices."}, "notes": ["Our DFT code calculated the response to a field by perturbation theory in HSE06, on the structure from r²SCAN."], "structure": {"cell": {"a": 5.678}, "sites": [["Al", "4a", 0, 0, 0], ["As", "4c", 0.25, 0.25, 0.25]], "relaxed_in": "r²SCAN", "starting_structure": "a measured one from the Crystallography Open Database"}, "values": {"electronic_permittivity_in_HSE06": 8.16, "refractive_index_in_HSE06": 2.856, "birefringence_in_HSE06": 0}, "notes_on_the_results": {"notes": ["Electronic permittivity ε∞, with the ions held: 8.16. Well below the gap and above the vibrations, the mean gives a refractive index of 2.856.", "Born charges in e, as means over directions: Al +2.17, As −2.17."]}, "run_times": {"this_calculation": ["Our DFT code, HSE06 single point (2 atoms, 5×5×5 k-mesh): 3 s on 16 vCPUs (Intel Xeon).", "Our DFT code, HSE06 DFPT permittivity and Born charges with their ground state (2 atoms, 5×5×5 k-mesh, 6×6×6 k-mesh for the field's response in a reduced basis, 3×3×3 k-mesh for the exact exchange in that response): 18 s on 16 vCPUs (Intel Xeon).", "Together these used 5.6 vCPU-minutes."]}}